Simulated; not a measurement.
{"formula": "ZnTi5N6", "space_group": "C2/m", "property": "plasma frequency and Fermi velocity", "method": {"name": "r²SCAN", "program": "The DFT code and BoltzTraP2 26.3.1", "known_error": "In our tests on 28 metals, its plasma frequencies missed the measured ones by 13% in the median and were mostly too high, most of all in the magnets Fe and FeSn, at 1.7 and 2.6 times the measured."}, "notes": ["BoltzTraP2 interpolated the bands from 1459 irreducible k-points. The sums over the Fermi surface are at 300 K, without spin–orbit coupling. The plasma frequency is Drude's, unscreened. All electrons are taken to have one mean free path λ, which isn't calculated. Correlations that make electrons heavier are left out."], "values": {"plasma_frequency_eV": 4.75, "rms_fermi_velocity_1e5_m_per_s": 4.78, "resistivity_times_mean_free_path_1e-16_ohm_m2": 11.2, "lowest_plasma_frequency_eV": 3.65, "highest_plasma_frequency_eV": 5.71, "resistivity_times_mean_free_path_along_best_axis_1e-16_ohm_m2": 8.0, "resistivity_times_mean_free_path_along_worst_axis_1e-16_ohm_m2": 17.2}, "structure": {"cell": {"a": 5.201, "b": 8.994, "c": 5.201, "beta": 109.66}, "sites": [["Zn", "2a", 0, 0, 0], ["Ti", "2d", 0, 0.5, 0.5], ["Ti", "4g", 0, 0.3344, 0], ["Ti", "4h", 0, 0.162, 0.5], ["N", "4i", 0.2531, 0, 0.7505], ["N", "8j", 0.2461, 0.3311, 0.744]], "relaxed_in": "r²SCAN", "starting_structure": "a calculated one from the Alexandria database"}, "ground_state": {"method": "r²SCAN", "program": "dft", "energy_above_hull_meV_per_atom": 56, "magnetic_order": "none"}, "notes_on_the_results": {"notes": ["The plasma frequency is 5.71 eV at 9° from [101], 4.66 along b and 3.65 at 9° from [10−1], with a root mean square of 4.75. On their own k-mesh, these sums have 0.36 states per eV and atom at the Fermi level.", "The resistivity times λ is 8.00 × 10⁻¹⁶ Ω m² at 11° from [101], 11.8 along b and 17.2 at 11° from [10−1], with a harmonic mean of 11.2."]}, "run_times": {"this_property": ["r²SCAN single point with band energies, 5 runs (12 atoms, 448 k-points): from 10 s (bands at 320 k-points) to 25 s (bands at 1,459 k-points) on 16 vCPUs (AMD EPYC), summing to 70 s.", "BoltzTraP2, band interpolation and Boltzmann transport, 3 runs (12 atoms, 5 bands): from 7 s (205 irreducible k-points) to 15 s (1,459 irreducible k-points) on 4 vCPUs (AMD EPYC), summing to 29 s.", "Together these used 21 vCPU-minutes."]}}